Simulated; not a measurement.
{"formula": "Y2RuIrZn", "space_group": "Imm2", "property": "Bader charges", "method": {"name": "r²SCAN, with Bader's analysis of the density", "program": "our DFT code", "known_error": "In our tests on over 100 crystals, our DFT code's and VASP's mean charges of an element differed by 0.01 e in the median, and by about 0.3 e at most, in perchlorates, where our DFT code's match a calculation with all the electrons."}, "notes": ["A Bader charge is not an oxidation state: in a salt it's usually smaller, and in an alloy it also counts how the atoms share the space.", "Our own script averages the atoms' charges, and gives any maximum of the density on a bond between two like atoms of a non-metal or metalloid to those atoms.", "Electrons between the atoms, as in an electride, count as an atom's unless the density has a maximum there.", "The values leave out spin–orbit coupling."], "structure": {"cell": {"a": 4.192, "b": 8.268, "c": 5.744}, "sites": [["Y", "4d", 0, 0.2921, 0], ["Ru", "2a", 0, 0, 0.2771], ["Ir", "2a", 0, 0, 0.7218], ["Zn", "2b", 0, 0.5, 0.5046]], "relaxed_in": "r²SCAN", "starting_structure": "a calculated one from the Open Quantum Materials Database"}, "values": {"mean_charges_e": {"Y": 1.63, "Ru": -1.34, "Ir": -1.8, "Zn": -0.12}, "mean_basin_volumes_Å3": {"Y": 15.4, "Ru": 24.6, "Ir": 27.2, "Zn": 16.9}}, "ground_state": {"method": "r²SCAN", "program": "our DFT code", "energy_above_hull_meV_per_atom": 4, "magnetic_order": "none"}, "run_times": {"this_property": ["Our DFT code, r²SCAN single point with Bader charges (5 atoms, 864 k-points): 34 s on 4 vCPUs (AMD EPYC)."]}}